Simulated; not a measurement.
{"formula": "KSmPdO3", "space_group": "C2/m", "property": "orbital make-up of the electronic states", "method": {"name": "r²SCAN, with Löwdin's projections of the states", "program": "our DFT code", "known_error": "In our tests on 61 crystals, our DFT code and VASP agreed within 0.05 eV on a centre and 1 point on a share nine times in ten, but another choice of orbitals often changes a share by 10 to 60% of itself, and typically moves a centre by 0.1 eV, or by 0.3 for an early metal's d and 0.7 for a metal's p."}, "notes": ["Our DFT code projects the states on free atoms' orbitals, made orthogonal by Löwdin's method, and our own script averages over energy, so counts and shares are approximate.", "A shell's centre is the mean energy of the middle 80% of its filled states, over all its element's atoms, and its marks are the means around their 10% and 90% points. Its count includes its share of the bonds, so a formally empty shell has one too.", "What a shell has below the lowest energy that is counted, as in the 2s bands of N, O and F, is left out, so its count can be short.", "Energies are from the valence-band top, and states are counted down to −12 eV, or −17 for K 3p. A shell may have gaps between its marks, so its centre is a mean and needn't be a level. Weight in a distant band can pull a mark far out, and the centre too.", "The shares of the highest filled and the lowest empty state are means over any states that are degenerate with them. Those within 0.3 eV can differ, since a flatter band nearby can outweigh that state.", "The rest of the states lies in shells that aren't named, such as most elements' outer s, or in no orbital, as between the atoms. Most metals' empty p shells aren't projected on, so their neighbours' counts and shares take in part of that weight.", "The d shell of Sm is wide enough to take in part of the neighbours' states, so its weight in the filled states can be too high.", "The remaining notes are on the crystal's structure and ground state.", "Sm is calculated as trivalent, with its 4f electrons held in the core, so their moment and levels are left out. Its PAW file is pslibrary's, regenerated with an added f projector that was set by agreement with VASP.", "Sm's empty 4f level may really lie below the conduction band, and narrow the gap."], "caution": "The crystal's structure or ground state is in some doubt; see the notes after the results.", "values": {"filled_shells": {"K 3p": {"electrons_per_atom": 5.9, "centre_eV": -13.05, "lower_mark_eV": -13.2, "upper_mark_eV": -12.9}, "Sm 5d": {"electrons_per_atom": 1.3, "centre_eV": -3.26, "lower_mark_eV": -5.0, "upper_mark_eV": -1.1}, "Pd 4d": {"electrons_per_atom": 8.5, "centre_eV": -2.45, "lower_mark_eV": -5.2, "upper_mark_eV": -0.4}, "O 2p": {"electrons_per_atom": 5.0, "centre_eV": -2.88, "lower_mark_eV": -5.2, "upper_mark_eV": -0.7}}, "shares_within_0.3_eV_of_the_valence_band_top_percent": {"Pd 4d": 50, "O 2p": 45, "Sm 5d": 2, "the rest": 3}, "shares_within_0.3_eV_of_the_conduction_band_bottom_percent": {"Pd 4d": 55, "O 2p": 26, "Sm 5d": 2, "the rest": 16}, "shares_of_the_highest_filled_state_percent": {"Pd 4d": 51, "O 2p": 45, "Sm 5d": 2, "the rest": 3}, "shares_of_the_lowest_empty_state_percent": {"Pd 4d": 57, "O 2p": 21, "Sm 5d": 2, "the rest": 20}}, "structure": {"cell": {"a": 13.119, "b": 3.922, "c": 7.361, "beta": 104.68}, "sites": [["K", "4i", 0.1433, 0, 0.0642], ["Sm", "4i", 0.1496, 0, 0.5774], ["Pd", "4i", 0.4933, 0, 0.7252], ["O", "4i", 0.0063, 0, 0.309], ["O", "4i", 0.3305, 0, 0.6325], ["O", "4i", 0.3474, 0, 0.2239]], "relaxed_in": "r²SCAN", "starting_structure": "a measured one from the Crystallography Open Database"}, "ground_state": {"method": "r²SCAN", "program": "our DFT code", "energy_above_hull_meV_per_atom": 0, "magnetic_order_without_4f_moments": "none"}, "notes_on_the_results": {"notes": ["The highest energy at which K 3p holds most of the states is −12.89 eV, and the next band begins 5.85 eV above that.", "The remaining notes are on the crystal's structure and ground state.", "In our tests on compounds of Rh, Ir, Pd, Pt or Au with oxygen or a halogen, so narrow a gap in r²SCAN was typically 45 to 65% narrower than HSE06's, which may itself be too wide."]}, "run_times": {"this_property": ["Our DFT code, r²SCAN single point with density of states (12 atoms, 256 k-points, 1,800-point k-mesh for the density of states): 36 s on 16 vCPUs (AMD EPYC)."]}}